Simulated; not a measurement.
{"formula": "Fr2Rh3O4", "space_group": "Fmmm", "property": "electric field gradients and quadrupole couplings", "method": {"name": "r²SCAN", "program": "dft", "known_error": "In our tests on 74 crystals, 83 quadrupole couplings of various elements lay typically 10% from the measured ones, and within 25% four times in five, though small ones can be far off."}, "notes": ["The gradients are for atoms at rest. Vzz is the tensor's principal value of largest size. A coupling is the size of eQVzz/h, for the isotope's tabulated quadrupole moment Q (Stone, IAEA, INDC(NDS)-0833, 2021). A site's number counts its element's sites in the structure's order.", "We haven't compared a gradient at Fr with measurement, so the known error doesn't cover it.", "The values leave out spin–orbit coupling.", "The remaining notes are on the crystal's structure and ground state.", "Nearly all the compounds of Fr from which the hull is built are copies of like elements' compounds, so a missing competing phase is likelier than usual."], "caution": "Some of these results are doubtful; see the notes after them.", "structure": {"cell": {"a": 5.332, "b": 9.171, "c": 16.294}, "sites": [["Fr", "8i", 0, 0, 0.3487], ["Rh", "4a", 0, 0, 0], ["Rh", "8e", 0.25, 0.25, 0], ["O", "16m", 0, 0.167, 0.0815]], "relaxed_in": "r²SCAN", "starting_structure": "a guess, made by putting other elements into another crystal's structure, with its cell estimated from like compounds, by learned potentials and a fit to DFT's volumes"}, "values": {"sites": {"Fr": {"Vzz_1e21_V_per_m2": 14.7, "asymmetry": 0.25}, "Rh1": {"Vzz_1e21_V_per_m2": 4.17, "asymmetry": 0.65}, "Rh2": {"Vzz_1e21_V_per_m2": 4.3, "asymmetry": 0.69}, "O": {"Vzz_1e21_V_per_m2": -2.13, "asymmetry": 0.03, "Vzz_axis": "along c", "isotope": "17O", "quadrupole_coupling_size_MHz": 1.32, "highest_NQR_line_MHz": 0.396}}}, "ground_state": {"method": "r²SCAN", "program": "dft", "energy_above_hull_meV_per_atom": 0, "magnetic_order": "none"}, "notes_on_the_results": {"notes": ["By Löwdin's projections, O's p orbital along the axis of Vzz holds 1.70 electrons, and the two across it 1.62 each on average. These counts move charge from anions to cations, so they compare only between sites with like neighbours, and to about 0.03 electron. In our tests an imbalance of under 0.2 electron followed the gradient poorly.", "At Fr, Rh1 and Rh2, a coarser mesh of k-points may change the gradient by up to a quarter, or by 0.04 × 10²¹ V/m² where it is small."]}, "run_times": {"this_property": ["r²SCAN single point with electric field gradients, 2 runs (9 atoms): 25 s (1,029 k-points) and 46 s (2,187 k-points) on 16 vCPUs (Intel Xeon).", "r²SCAN single point (9 atoms, 448 k-points): 61 s on 4 vCPUs (Intel Xeon).", "Together these used 23 vCPU-minutes."]}}